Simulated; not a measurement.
{"formula": "LaRu2GeP", "space_group": "I4mm", "property": "surface energy and work function", "of": {"face": "(1 0 1)", "terminations": ["P, with Ru at 0.39 Å beneath it as cut", "Ge, with Ru at 0.48 Å beneath it as cut"]}, "method": {"name": "r²SCAN on a slab", "program": "dft", "known_error": "In our r²SCAN tests, work functions were 0.2 eV too low on average and up to 0.7 (37 faces of 16 crystals), and five elements' mean surface energies within 21% of measurement; compounds' are untested."}, "notes": ["The surface stress is rough: in our test on one face of a metal, it went from 0.8 to 1.9 N/m with the mesh and the thickness.", "The slab's two sides differ, so its energy and stress are their means, and any pair of numbers is in the order of the terminations.", "The slab is bare and stoichiometric. A learned potential (PET-OMat) chose its cut and starting positions, from which r²SCAN relaxed it, with its middle held. A reconstruction may have been missed, and no other thickness was tried."], "structure": {"cell": {"a": 4.176, "c": 10.287}, "sites": [["La", "2a", 0, 0, 0], ["Ru", "4b", 0, 0.5, 0.2394], ["Ge", "2a", 0, 0, 0.3641], ["P", "2a", 0, 0, 0.6397]], "relaxed_in": "r²SCAN", "starting_structure": "a calculated one from the Open Quantum Materials Database", "slab": {"atoms": 20, "thickness_A": 15.5, "surface_cell": {"a": 4.18, "b": 5.93, "gamma": 110.6}}}, "values": {"mean_surface_energy_J_per_m2": 1.76, "work_function_eV": [4.55, 4.6], "mean_tensile_surface_stress_averaged_over_directions_N_per_m": 2.1, "outer_atoms_move_out_from_slab_middle_A": [{"P": -0.06}, {"Ge": 0.04}]}, "ground_state": {"method": "r²SCAN", "program": "dft", "energy_above_hull_meV_per_atom": 0, "magnetic_order": "none"}, "notes_on_the_results": {"notes": ["The cut breaks 8.6 La–Ge (3.27 Å), 8.6 La–P (3.28 Å), 8.6 La–Ru (3.23 to 3.40 Å), 8.6 Ru–Ru (2.95 Å), 4.3 Ru–Ge (2.45 Å) and 4.3 Ru–P (2.33 Å) bonds per nm², besides 4.3 Ge–P (2.84 Å) contacts, for the two new faces together.", "Another cut of this face gives 1.86 J/m², as the mean of its two sides."]}, "run_times": {"this_property": ["The learned potential PET-OMat, first guess at the structure, which DFT may not use (5 atoms): 9 s on 4 vCPUs (AMD EPYC).", "The learned potential PET-OMat, screening and relaxations of candidate slabs, 3 runs (at most 112 atoms): from 34 s (1 face) to 2.9 min (12 faces) on 16 vCPUs, summing to 4.0 min.", "r²SCAN relaxation in a fixed cell, 5 runs (cell with vacuum): from 21 s (15 atoms, 81 k-points, 4 steps) to 2.1 min (30 atoms, 45 k-points, 5 steps) on 16 vCPUs (Intel Xeon), summing to 6.2 min.", "r²SCAN single point, 4 runs: from 31 s (5 atoms, 13×13×13 k-mesh) to 2.6 min (5 atoms, 2,275 k-points) on 4 vCPUs (Intel Xeon), summing to 5.7 min.", "r²SCAN single point, 5 runs: from 30 s (20 atoms, 169 k-points, cell with vacuum) to 1.8 min (30 atoms, 91 k-points, cell with vacuum) on 16 vCPUs, summing to 4.8 min.", "Together these used 4.4 vCPU-hours.", "These runs were for 5 cuts of its faces together."]}}